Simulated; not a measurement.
{"formula": "Ga2O3", "space_group": "C2/m", "property": "point defect", "of": {"defect": "Hf on Ga's site", "site": ["Ga", "4i", 0.3413, 0, 0.1855]}, "method": {"name": "r²SCAN supercell at one k-point, searched from several starting structures in PBEsol, relaxed in VASP, given its energies by single points in our DFT code, corrected for its size, and set against HSE06's band edges, with VASP's changes of energy in a larger supercell of 160 atoms", "program": "VASP 6.6.1 for the supercells' structures, with our DFT code for their energies, our DFT code for the band edges and the permittivity, and pydefect 0.10.1 for the correction", "known_error": "Twenty donors' levels were 0.15 eV from measured ones on average, but the seven deeper than 0.1 eV were 0.4 off and the worst 1.4; formation energies were 0.5 eV off for Schottky and Frenkel pairs, nearly all in halides, and a like calculation of neutral oxygen vacancies was 0.8 eV off; those tests had no larger supercell. All those tests but the oxygen vacancies' had VASP's energies for the supercells, and not our DFT code's. The cells weren't relaxed again in our DFT code, which would usually change the energies only slightly."}, "notes": ["Only the nearest neighbours are listed, so longer bonds may be left out. An element's sites are numbered in the order in which the structure lists them. HSE06 often makes so wide a gap too narrow, by a few tenths of an eV or, in the widest, by over 2 eV, so levels may lie further from one edge or both than is given, and one just inside the true gap may be missed. The edges' error also passes into the formation energies of charged states, and of those with a shallow or localised carrier.", "The remaining notes are on the crystal's structure and ground state.", "The gap in r²SCAN is typically 20 to 30% too narrow, by our tests."], "structure": {"cell": {"a": 12.255, "b": 3.039, "c": 5.808, "beta": 103.81}, "sites": [["Ga", "4i", 0.0905, 0, 0.2948], ["Ga", "4i", 0.3413, 0, 0.1855], ["O", "4i", 0.1642, 0, 0.6092], ["O", "4i", 0.1733, 0, 0.0635], ["O", "4i", 0.4963, 0, 0.7562]], "relaxed_in": "r²SCAN", "starting_structure": "a measured one from the Crystallography Open Database"}, "values": {"host_band_gap_eV": 4.18, "stable_charges": [1, 0], "further_charges_may_be_stable": true, "transition_levels": [{"charges": "+1/0", "above_valence_band_eV": 4.15, "below_conduction_band_eV": 0.03, "kind": "shallow donor"}], "formation_energy_with_fermi_level_at_valence_band_top_eV": {"+1": -2.68, "0": 1.47}, "formation_energy_with_fermi_level_in_mid_gap_eV": -0.59, "growth_for_these_energies": {"favours_the_defect": "most", "chemical_potentials_from_elements_at_0_K_eV": {"Hf": -4.69, "Ga": -0.18}, "in_equilibrium_with": ["solid GaO from our own calculations", "solid HfO₂ from the Materials Project"]}}, "ground_state": {"method": "r²SCAN", "program": "our DFT code", "energy_above_hull_meV_per_atom": 0, "magnetic_order": "none"}, "notes_on_the_results": {"notes": ["Charges from +1 to −1 were calculated, in a supercell of 80 atoms whose images lie 9.5 Å apart. There, at one mean-value k-point, away from Γ, VASP relaxed 26 defect structures with PBEsol, and then, with r²SCAN, the best at each charge that the defect held. A relaxation stops, often at its first step in the second functional, once it is predicted to gain under 4 meV more in the first or 8 meV in the second, and that gain is counted. One that runs out of steps may have up to 50 meV left. The size correction (after Kumagai and Oba) uses a static permittivity of 10.0 to 12.4 by axis. Each of two sites of Ga had its own search through the charges. The numbers here are for the site Ga2, on which the defect costs least in r²SCAN, to within 0.05 eV, at a charge of +1.", "Aligned by the mean electrostatic potential, HSE06's valence-band top lies 0.85 eV below r²SCAN's, and its conduction-band bottom 0.33 eV above r²SCAN's, whose gap is 3.00 eV with the supercell's settings. Unless it is said below, a deep level stays put while those edges move, so its depth changes by that edge's shift.", "The formation energies and levels are from single points in our DFT code with r²SCAN, at the same k-point, on the structures that VASP relaxed: the perfect cell's and the defect's at a charge of +1. The elements' energies are our DFT code's too, as the chemical potentials are. The structures, the spins, the orbitals that decide which states count, the band masses and the changes in the larger supercell are VASP's. So are r²SCAN's own gap and band edges above. Any other structure's energy is VASP's, plus the two codes' difference at the nearest of those charges.", "With r²SCAN, VASP also relaxed the states that are stable or nearly so in a larger supercell, of 160 atoms whose images lie 12.2 Å apart, and corrected them likewise. That changed their energies by −0.01 eV at +1. The results include those changes, while the structures and any other state's energy are the first cell's. Counting from the valence-band top, the first cell alone gave (+1/0) shallow, about 0.03 eV from the conduction-band bottom by a hydrogen-like model.", "The level (+1/0) is shallow: no deeper state of its electron was found by a search that began in PBEsol, and a hydrogen-like model with a calculated band mass of 0.26 free-electron masses binds it by roughly 0.03 eV.", "At a charge of +1, it has 6 O at 2.01 to 2.15 Å, where Ga had 6 O at 1.94 to 2.08 Å.", "Where Hf has a partly filled d or f shell, its levels are less sure, since r²SCAN misplaces such a shell. At a charge of −1 each of the search's usual starting structures that settled in PBEsol, on this site and one other, left the extra electrons in its conduction band, which lies too low, or just below it, in an orbital that reaches far from the defect. In the perfect supercell, the best of nine other k-points puts the lowest empty level 1.18 eV higher than the usual one does. So eight distorted starting structures were relaxed again at that k-point, whose total energies can't be set against the usual one's. The lowest structure on this site that kept those electrons localised was relaxed in r²SCAN at the usual k-point, but lost them to the band there. A DX centre isn't ruled out.", "The levels on the other site are only for information, and are from r²SCAN's energies in the first supercell, counted from HSE06's valence-band top. On Ga1 it costs 0.94 eV more in mid-gap, and has (+1/0) shallow, about 0.03 eV from the conduction-band bottom by a hydrogen-like model.", "O₂ is taken as no richer than at 1000 K and 1 bar, and all else is at 0 K. With the Fermi level less than 2.68 eV above the valence-band top its energy is below zero, so it would form until it had pushed the Fermi level back."]}, "run_times": {"this_property": ["Our DFT code, r²SCAN single point, 3 runs: from 14 s (10 atoms, 96 k-points) to 74 s (80 atoms, 1 k-point) on 4 vCPUs (Intel Xeon), summing to 2.0 min.", "Our DFT code, HSE06 single point with band energies (10 atoms, 72 k-points, bands at 5 k-points): 32 s on 16 vCPUs (Intel Xeon).", "Our DFT code, r²SCAN single point with band energies (10 atoms, 200 k-points, bands at 4 k-points): 5 s on 4 vCPUs (Intel Xeon).", "Our DFT code, r²SCAN DFPT Γ-point phonons, permittivity and Born charges with their ground state (10 atoms, 96 k-points, 96-point k-mesh for the density and further k-points of its own for the field's response): 20 s on 16 vCPUs (Intel Xeon).", "pydefect, finite-size charge corrections, 27 runs: 2 to 3 s each on 4 vCPUs, summing to 69 s.", "Its runs, timed or not, include those on the perfect crystal, and any on an element, but not those behind its hull of competing phases."]}}